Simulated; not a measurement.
{"series": "Interstitial Al at the dislocations of Si", "what_changes": "the dislocation", "about": "These values are gathered from the members' own records, and the series may have further members that aren't given here. A pair of members is compared in the methods that have both. The methods disagree on it if two put it in opposite orders, each by more than any stated margin, and it's otherwise too close to tell if one is within that margin. Signs are counted likewise. A percentage is null where the mean size is within the margin. Agreement between methods doesn't show that they're right.", "quantities": [{"quantity": "the binding energy at the best place found, with the Fermi level at mid-gap unless a note says otherwise, in eV (positive for attraction)", "methods_and_checks": ["Plane-wave PAW DFT, on periodic arrays of dislocations 1 to 4 nm apart. r²SCAN relaxed the structures, and the other methods are single points. This kind of calculation missed its small check against measurements. In Si, r²SCAN binds neutral O 44% and neutral B 90% more strongly than measured, and neutral Au 53% more weakly, though measurements average over sites. A weaker check of sites, mostly against images of nitride alloys, passed with 9 of 10: in eight cases in GaN, AlN and diamond (four from one experiment) r²SCAN puts the solute on the observed side of the core, as its size alone would, and in GaN it picks the dislocation that gathers more Al, but not the one that gathers more Mg. Binding energies in other hosts, and the charge levels, are unchecked."], "members": [{"member": "30° Shockley partial", "note": "Its charge is +1 at the core and +1 in the perfect crystal.", "r²SCAN": 1.16, "HSE06": 1.32, "dielectric-dependent r²SCAN hybrid": 1.22}, {"member": "90° Shockley partial (double period)", "note": "Its charge is +1 at the core and +1 in the perfect crystal.", "r²SCAN": 1.08, "HSE06": 1.22, "dielectric-dependent r²SCAN hybrid": 1.12}, {"member": "90° Shockley partial (single period)", "note": "Its charge is +1 at the core and +1 in the perfect crystal. Its record lists doubts.", "r²SCAN": 0.92, "HSE06": 1.01, "dielectric-dependent r²SCAN hybrid": 0.95}, {"member": "Frank partial of interstitial type", "note": "Its charge is −1 at the core and +1 in the perfect crystal.", "r²SCAN": 1.52, "HSE06": 1.5, "dielectric-dependent r²SCAN hybrid": 1.58}, {"member": "Frank partial of vacancy type", "note": "Its charge is 0 at the core and +1 in the perfect crystal.", "r²SCAN": 1.59, "HSE06": 1.58, "dielectric-dependent r²SCAN hybrid": 1.67}, {"member": "perfect 60° dislocation (glide set)", "note": "Its charge is +1 at the core and +1 in the perfect crystal. In r²SCAN the clean cell would itself take up charge at that Fermi level, so the neutral line isn't the true reference there.", "r²SCAN": 1.38, "HSE06": 1.53, "dielectric-dependent r²SCAN hybrid": 1.43}, {"member": "Lomer edge dislocation", "note": "Its charge is −1 at the core and +1 in the perfect crystal. Its record lists doubts."}, {"member": "perfect screw dislocation (glide set)", "note": "Its charge is 0 at the core and +1 in the perfect crystal.", "r²SCAN": 1.35, "HSE06": 1.38, "dielectric-dependent r²SCAN hybrid": 1.43}]}]}